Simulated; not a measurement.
{"step": "CH3OH* → CH3O* + H*", "covered_by": "(MeCp)*, 3 in the cell, or 1.7 a nm²", "abbreviations": {"MeCp": "methylcyclopentadienyl, C6H7"}, "face": "Rh(211)", "about": "Part of a network of reactions for the thermal atomic layer deposition of Rh on itself. The slab was cut from the crystal at rev-vdW-DF2's lattice (a = 3.811 Å), and is 8.4 Å thick, with its lowest 50% of atoms held. It has (111) terraces three atoms wide, between (100) steps. In rev-vdW-DF2's tests of this slab with Cl, CO and an adatom, a finer k-mesh than the energies' moved an energy of adsorption by up to 0.02 eV (1.3%), a wider cell (where the site was the same) by 0.006 eV (0.4%), and more held layers by 0.03 eV (1.7%), where the percentages are of those energies' mean size. The clean slab has no moment in rev-vdW-DF2, but r²SCAN+rVV10 has a magnetic state that is 2 meV an atom lower, which isn't used.", "method": "Plane-wave PAW DFT in our DFT code. rev-vdW-DF2 made the structures and vibrations, from starts that learned potentials proposed, and r²SCAN+rVV10, optB88-vdW and RPBE are single points on those structures. optB88-vdW is close kin to rev-vdW-DF2, so their agreement shows little. RPBE has no dispersion, so it binds large fragments too weakly, to the slab and to each other. A star marks what is adsorbed. Energies are electronic, with no zero-point energy unless they say so. PET-MAD ran with D3 dispersion. The slab is Rh120, with its lowest 60 atoms held, in a cell of 1.78 nm² by 25 Å, with a dipole correction. Its k-mesh is 2×2 shifted for structures and 2×2 shifted for energies, which are extrapolated from a Gaussian smearing of 0.2 eV. Each energy had a search for lower electronic states. rev-vdW-DF2's also tested for a magnet, and the other methods have spin only where it found one. In a bond or a structure the slab's atoms are marked (s) and the layer's (l), and z is from the slab's highest atom under the layer alone. Atoms count as bonded within 1.22 times the sum of their covalent radii plus 0.1 Å, and hollows of different stacking aren't told apart. Wavenumbers are with the slab held still, so by the reduced mass the stretch of a bond to one of its atoms is too low, by up to about half where that atom is much the lighter. The layer is held still too, so the stretch of a heavy atom's bond to one of its light atoms can be several times too low. The layer's copies are spectators, and whatever the equation names is added to them. Every structure has that same count, which stay whole on the slab but are arranged anew, and its energy is taken against the layer alone, as its own search arranged it, which needn't be the lowest way. What is added can squeeze the spectators into the rest of a small cell, which can cost more than on a wide face at this coverage. Only a metal atom that is added, bare or in a complex, may bond to spectators, and not if one of its ligands is their like. Any other bond to one counts as another species, and so as another step. Whether such a layer would form, or last at a process's temperature, isn't tested here. Each reactant and product is at its lowest found, in a cell of its own with the whole layer.", "the_layer_alone_in_rev-vdW-DF2": {"copies_by_their_bonds": {"C to 1 Rh (×5)": 3}}, "search": "The learned potential PET-MAD began 18 scans and 40 guesses with the bonds half made, tried tops in 64 further arrangements of the spectators, and refined the lowest. DFT tried 3 of its lowest paths, and a lower one may exist. Moves between sites, of the spectators too, are taken to be faster than the step.", "known_errors": ["Against 15 barriers of small molecules on Ru, Rh, Ir and NiAl, derived from measurements (three are those of functionals that match molecular beams, one of them RPBE), the mean absolute error was 0.41 eV (46% of the mean size) in rev-vdW-DF2, 0.50 (55%) in r²SCAN+rVV10, 0.35 (39%) in optB88-vdW and 0.16 (18%) in RPBE. On average rev-vdW-DF2 put the 7 from the gas 0.56 eV (77%) too low, the 5 splittings on the surface 0.29 eV (31%) too low and the 3 recombinations 0.28 eV (22%) too high. In rev-vdW-DF2, 29 differences between them of over 0.2 eV (0.87 on average) were 58% off, and 86% had the right sign. So rev-vdW-DF2 missed our pass mark (0.2 eV and 25%, with differences under 50% off and 85% right in sign). RPBE met it. Trends between faces are barely tested. No measured case had a halogen, a precursor or a large ligand, or was on Mo or a silicide.", "That check is of clean faces. Among spectators only two values were checked, water's binding among O on Ru and CO's barrier to burning among O on Rh (with 0.44 of a layer, against the measured 0.5), and the mean absolute error was 0.18 eV (20% of the mean size) in rev-vdW-DF2, 0.33 (37%) in r²SCAN+rVV10, 0.18 (21%) in optB88-vdW and 0.27 (30%) in RPBE. These are too few for a pass.", "A lower arrangement may exist. A fragment that is no step's reactant has seldom had such a start.", "Of 161 random states and tops on covered faces, a search twice as long from another seed found one lower by over 0.1 eV for 29 (18%), by 1.12 eV at most, and only a higher one for 25. It found one for 1 of the 2 that had none.", "In 14 random cases with no spin in the narrower cells, VASP's r²SCAN+rVV10 gave the saddles' heights over their two ends within 0.008 eV of this program's on average (1.0% of their mean size), and 0.04 eV at worst."], "outcome": "The top is a saddle that was converged on DFT's forces, with a negative curvature along its mode. DFT relaxations from its two sides gave the structures before and after it. Those could stop at 0.05 eV/Å, so either may be a shelf and no true minimum.", "top_above_the_reactants_eV": {"covered": {"rev-vdW-DF2": 0.57, "r²SCAN+rVV10": 0.59, "optB88-vdW": 0.64, "RPBE": 0.72, "range": "0.15 eV, 24% of their mean size (0.07 eV without RPBE)"}, "clean": {"rev-vdW-DF2": 0.51, "r²SCAN+rVV10": 0.54, "optB88-vdW": 0.58, "RPBE": 0.71}}, "top_above_the_free_molecule_eV": {"covered": {"rev-vdW-DF2": -0.24, "r²SCAN+rVV10": -0.36, "optB88-vdW": -0.23, "RPBE": 0.6, "range": "0.96 eV, 269% of their mean size (0.13 eV without RPBE)", "signs": "differ, but only by RPBE's"}, "clean": {"rev-vdW-DF2": -0.31, "r²SCAN+rVV10": -0.44, "optB88-vdW": -0.28, "RPBE": 0.51}}, "top_above_the_products_eV": {"covered": {"rev-vdW-DF2": 1.05, "r²SCAN+rVV10": 1.17, "optB88-vdW": 1.12, "RPBE": 1.16, "range": "0.12 eV, 11% of their mean size (0.12 eV without RPBE)"}, "clean": {"rev-vdW-DF2": 1.03, "r²SCAN+rVV10": 1.14, "optB88-vdW": 1.09, "RPBE": 1.12}}, "reaction_energy_eV": {"covered": {"rev-vdW-DF2": -0.49, "r²SCAN+rVV10": -0.58, "optB88-vdW": -0.48, "RPBE": -0.44, "range": "0.14 eV, 28% of their mean size (0.10 eV without RPBE)", "signs": "agree"}, "clean": {"rev-vdW-DF2": -0.51, "r²SCAN+rVV10": -0.6, "optB88-vdW": -0.51, "RPBE": -0.41}}, "rise_of_the_top_from_the_clean_face_eV": {"rev-vdW-DF2": 0.07, "r²SCAN+rVV10": 0.08, "optB88-vdW": 0.05, "RPBE": 0.09, "range": "0.04 eV, of values near zero (0.03 eV without RPBE)", "signs": "agree"}, "rates": {"about": "By transition-state theory, at kT/h over the highest in free energy of the top and the two sides, with no tunnelling, diffusion or count of equivalent paths. Where two fragments meet, a constant is per site, and is to be multiplied by both coverages. The adsorbate's atoms vibrate harmonically on a rigid slab, with imaginary modes and those under 50 cm⁻¹ raised to that, which understates the entropy of what is loosely bound. They leave out the layer's own vibrations and the entropy of its arrangements.", "°C": [200, 300, 400], "forward": {"rev-vdW-DF2_zero_point_change_to_the_top_eV": -0.22, "rev-vdW-DF2_prefactor_over_the_top_at_300_°C_per_s": "3.5e+12", "log10_rate_constant_per_s": {"rev-vdW-DF2": [8.8, 9.5, 10.0], "r²SCAN+rVV10": [8.6, 9.3, 9.9], "optB88-vdW": [8.0, 8.9, 9.5], "RPBE": [7.2, 8.2, 8.9], "range": [1.6, 1.3, 1.1], "range_without_RPBE": [0.8, 0.6, 0.5]}}, "backward": {"rev-vdW-DF2_zero_point_change_to_the_top_eV": -0.09, "rev-vdW-DF2_prefactor_over_the_top_at_300_°C_per_s": "1.5e+13", "log10_rate_constant_per_s": {"rev-vdW-DF2": [2.8, 4.7, 6.0], "r²SCAN+rVV10": [1.6, 3.7, 5.2], "optB88-vdW": [2.1, 4.1, 5.6], "RPBE": [1.7, 3.8, 5.2], "range": [1.2, 1.0, 0.8], "range_without_RPBE": [1.2, 1.0, 0.8]}}, "from_the_gas": {"about": "Of an ideal gas that is trapped at every collision, and then either leaves or takes this step, on 15 sites a nm². It assumes a free way to where the path begins, which may be a ready hole in the layer, so the real chance may be orders of magnitude lower.", "collisions_per_site_and_s_at_10_Pa": [14000.0, 13000.0, 12000.0], "log10_chance_per_collision_if_the_way_in_is_free": {"rev-vdW-DF2": [-0.1, -0.2, -0.4], "r²SCAN+rVV10": [0.0, 0.0, -0.1], "optB88-vdW": [-0.1, -0.3, -0.5], "RPBE": [-8.1, -7.2, -6.5], "range": [8.1, 7.2, 6.4], "range_without_RPBE": [0.1, 0.3, 0.4]}}}, "in_rev-vdW-DF2": {"apart": {"CH3OH*": "O to 1 Rh", "CH3O*": "O to 2 Rh", "H*": "H to 2 Rh"}, "along_the_path": {"before": {"eV_against_the_top_on_the_structures_mesh": -0.46, "parting_O5–H6_Å": 1.0, "bonded": "O to 1 Rh"}, "top": {"eV_against_the_top_on_the_structures_mesh": 0.0, "parting_O5–H6_Å": 1.37, "bonded": "O to 2 Rh"}, "after": {"eV_against_the_top_on_the_structures_mesh": -0.84, "parting_O5–H6_Å": 2.98, "bonded": "O to 2 Rh; H to 3 Rh"}}, "at_the_top": {"bonds_to_the_slab_Å": {"O5–Rh(s)": [2.18, 2.21]}, "own_bonds_Å": {"C1–H2": 1.1, "C1–H3": 1.1, "C1–H4": 1.1, "C1–O5": 1.43}, "bader_charge_e": -0.27, "bader_charges_e": {"C1": 0.47, "H2": 0.01, "H3": 0.02, "H4": 0.02, "O5": -0.99, "H6": 0.2}, "work_function_eV": {"the_layer_alone": 4.05, "with_it": 3.88}, "wavenumbers_cm-1": "1229i 76 103 136 223 260 286 357 836 968 1118 1126 1393 1426 1431 2907 2976 2996", "to_the_nearest_spectators_Å": ["H4–H(l) 2.36", "H3–H(l) 2.77", "H2–H(l) 3.37"], "structure_Å": "C1 0.00 0.00 2.37; H2 0.51 0.97 2.45; H3 -0.89 0.00 3.01; H4 0.68 -0.80 2.69; O5 -0.39 -0.21 1.01; H6 0.56 0.02 0.04; Rh(s) -1.99 0.83 -0.04; Rh(s) -1.45 -1.86 -0.02; H(l) 2.22 -2.35 1.78; H(l) -3.21 1.41 2.47; H(l) 0.62 4.24 1.61"}}, "notes": ["Some of the clean face's values are from a cell of another width."], "doubts": ["The barrier to getting through the layer from the gas has no estimate here, and may be what limits this step."], "run_times": ["a search for a fragment's layers with the learned potential PET-MAD (250 atoms): 10,582 s on 16 vCPUs (AMD EPYC).", "anneals by molecular dynamics, and relaxations with a learned potential, and not DFT (159 atoms): 96 s on one shared H100.", "relaxations with a learned potential, and not DFT (159 atoms): 2 s on one shared H100.", "rev-vdW-DF2 relaxation of a slab in our DFT code, 4 runs (159 atoms): 344 to 1,196 s each on 16 vCPUs (AMD EPYC).", "rev-vdW-DF2 single point on a slab in our DFT code, with a search for lower electronic states, 4 runs (159 to 165 atoms): 113 to 1,416 s each on 16 vCPUs (AMD EPYC, Intel Xeon).", "a search for a fragment's poses with the learned potential PET-MAD (126 atoms): 472 s on 16 vCPUs (AMD EPYC).", "a search for a step's saddles with the learned potential PET-MAD, 2 runs (126 to 165 atoms): 1,041 to 1,765 s each on 16 vCPUs (AMD EPYC, Intel Xeon).", "a search for a fragment's poses among spectators with the learned potential PET-MAD (165 atoms): 917 s on 16 vCPUs (Intel Xeon).", "rev-vdW-DF2 search for a saddle and its ends in our DFT code, with the learned potential PET-MAD choosing the steps (165 atoms): 2,872 s on 16 vCPUs (AMD EPYC).", "r²SCAN+rVV10 single point on a slab in our DFT code, with a search for lower electronic states, 2 runs (159 to 165 atoms): 660 to 666 s each on 16 vCPUs (Intel Xeon).", "optB88-vdW single point on a slab in our DFT code, with a search for lower electronic states, 2 runs (159 to 165 atoms): 123 to 315 s each on 16 vCPUs (AMD EPYC, Intel Xeon).", "RPBE single point on a slab in our DFT code, with a search for lower electronic states, 2 runs (159 to 165 atoms): 156 to 164 s each on 16 vCPUs (Intel Xeon).", "rev-vdW-DF2 force constants of an adsorbate by finite differences in our DFT code (165 atoms): 2,058 s on 16 vCPUs (AMD EPYC)."]}